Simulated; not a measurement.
{"formula": "Y3GaO", "space_group": "Cmcm", "property": "electric field gradients and quadrupole couplings", "method": {"name": "r²SCAN", "program": "dft", "known_error": "In our tests on 74 crystals, none a known magnet or with a U, 83 quadrupole couplings lay typically 10% from the measured ones, but small ones can be far off, and in four salts with nearly degenerate d orbitals Fe's Mössbauer splittings were mostly 1.6 to 3 times too large."}, "notes": ["The gradients are for atoms at rest. Vzz is the tensor's principal value of largest size. A coupling is the size of eQVzz/h, for the isotope's tabulated quadrupole moment Q (Stone, IAEA, INDC(NDS)-0833, 2021). A site's number counts its element's sites in the structure's order.", "The gradients are those of the magnetic state, whose order, uneven filling of the orbitals or slight distortion can give a site a gradient or an asymmetry that the structure's symmetry forbids. Where it makes a site's atoms differ, the largest is given. An NQR line leaves out the hyperfine field of that order, which would split it."], "caution": "Some of these results are doubtful; see the notes after them.", "structure": {"cell": {"a": 3.669, "b": 12.217, "c": 9.404}, "sites": [["Y", "4c", 0, 0.0533, 0.25], ["Y", "8f", 0, 0.3714, 0.0498], ["Ga", "4c", 0, 0.7472, 0.25], ["O", "4a", 0, 0, 0]], "relaxed_in": "r²SCAN", "starting_structure": "a calculated one from the Alexandria database"}, "values": {"sites": {"Y1": {"Vzz_1e21_V_per_m2": -6.32, "asymmetry": 0.45}, "Y2": {"Vzz_1e21_V_per_m2": -1.31, "asymmetry": 0.86}, "Ga": {"Vzz_1e21_V_per_m2": 8.11, "asymmetry": 0.39, "Vzz_axis": "along a", "isotope": "69Ga", "quadrupole_coupling_size_MHz": 33.5, "highest_NQR_line_MHz": 17.2}, "O": {"Vzz_1e21_V_per_m2": 1.15, "asymmetry": 0.17, "isotope": "17O", "quadrupole_coupling_size_MHz": 0.71, "highest_NQR_line_MHz": 0.212}}}, "ground_state": {"method": "r²SCAN", "program": "dft", "energy_above_hull_meV_per_atom": 36, "magnetic_order": "antiferromagnetic"}, "notes_on_the_results": {"notes": ["By Löwdin's projections, Ga's p orbital along the axis of Vzz holds 0.73 electrons, and the two across it 0.97 each on average. These counts move charge from anions to cations, so they compare only between sites with like neighbours, and to about 0.03 electron. In our tests such counts followed large changes of a gradient, but not always those of about 10%.", "At Y1, Y2 and O, a coarser mesh of k-points may change the gradient by up to a quarter, or by 0.04 × 10²¹ V/m² where it is small.", "Where the asymmetry is near 1, Vzz's sign and axis say little.", "The remaining notes are on the crystal's structure and ground state.", "Only some starts reach its moments, and DFT often gives such a metal moments that the real one lacks, so this one's may not be real."]}, "run_times": {"this_property": ["r²SCAN single point with electric field gradients, 2 runs (20 atoms, spin-polarised): 86 s (216 k-points) and 2.3 min (480 k-points) on 16 vCPUs.", "r²SCAN single point (20 atoms, 216 k-points, spin-polarised): 78 s on 16 vCPUs (AMD EPYC).", "Together these used 81 vCPU-minutes."]}}